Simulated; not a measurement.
{"formula": "Zr2N2Se", "space_group": "P6_3/mmc", "property": "quasiparticle band gap", "method": {"name": "G₀W₀ from r²SCAN, without phonons or spin–orbit coupling, but for the values that name the coupling", "program": "dft", "known_error": "In our tests on nine chalcogenides, nitrides and silicides of early transition metals, G₀W₀ from r²SCAN missed the measured gap by 0.15 eV on average, and was usually too wide."}, "notes": ["For the gap with spin–orbit coupling, each band edge is moved as the coupling moves it in r²SCAN.", "The DFT code gives the quasiparticle levels, and our own scripts extrapolate them in plane waves and k-points and interpolate them onto a denser mesh of k-points."], "caution": "The crystal's structure or ground state is in some doubt; see the notes after the results.", "values": {"band_gap_eV": 1.19, "gap_type": "indirect", "valence_top_at": "Γ", "conduction_bottom_at": "K", "least_direct_gap_eV": 2.4, "least_direct_gap_at": "K", "numerical_error_eV": 0.1, "quasiparticle_weight_at_valence_top": 0.77, "quasiparticle_weight_at_conduction_bottom": 0.8, "gap_between_the_same_states_in_r²SCAN_eV": 0.67, "gap_between_the_same_states_with_bare_exchange_eV": 7.4, "band_gap_with_spin_orbit_eV": 1.17, "least_direct_gap_with_spin_orbit_eV": 2.39}, "structure": {"cell": {"a": 3.653, "c": 13.259}, "sites": [["Zr", "4f", "1/3", "2/3", 0.0982], ["N", "4f", "1/3", "2/3", 0.5658], ["Se", "2b", 0, 0, 0.25]], "relaxed_in": "r²SCAN", "starting_structure": "a calculated one from the Materials Project"}, "ground_state": {"method": "r²SCAN", "program": "dft", "energy_above_hull_meV_per_atom": 0, "band_gap_eV": 0.67, "magnetic_order": "none"}, "notes_on_the_results": {"notes": ["On 192 k-points, with the screening and the empty bands cut off at 100 eV, G₀W₀'s gap is an unconverged 0.95 eV. Extrapolating the mesh, from 98 and 192 points, changes that by −0.05 eV. Extrapolating the basis, by runs with harder PAW files and cutoffs of up to 260 eV on a coarser mesh, and by a remainder that is fitted to higher cutoffs in small cells, changes it by +0.29 eV. An edge lies between the mesh's points, where the correction is interpolated. The numerical error is about ±0.10 eV, mostly from the basis.", "Spin–orbit coupling changes r²SCAN's gap by under 0.02 eV.", "The remaining notes are on the crystal's structure and ground state.", "Learned potentials relaxed some other structures of this formula and put them higher, and DFT didn't calculate them, so one may still be lower."]}, "run_times": {"this_property": ["G₀W₀@r²SCAN quasiparticle energies with their ground state, 2 runs (10 atoms, 398 bands, 100 eV screening cutoff): 20 s (98 k-points) and 25 s (192 k-points) on 16 vCPUs (AMD EPYC).", "G₀W₀@r²SCAN quasiparticle energies with their ground state, 4 runs (10 atoms, 9 k-points): from 10 s (398 bands, 100 eV screening cutoff) to 55 s (1,509 bands, 260 eV screening cutoff) on 4 vCPUs (AMD EPYC), summing to 99 s.", "r²SCAN single point with band energies, 2 runs (10 atoms, 243 k-points): 8 s (bands at 1 k-point) and 11 s (bands at 34 k-points) on 4 vCPUs (AMD EPYC).", "r²SCAN+SOC single point with band energies (10 atoms, 128 k-points, with a search for the band edges over many further k-points): 11 s on 16 vCPUs (AMD EPYC).", "Together these used 23 vCPU-minutes."]}}